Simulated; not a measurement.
{"formula": "UO2", "space_group": "Fm-3m", "property": "the elastic constants, and the bulk, shear and Young's moduli", "method": {"name": "small strains, starting from the crystal as relaxed in PBE+D3", "program": "our DFT code", "run_in": "PBE+D3", "as_run": ["Our DFT code strained the relaxed crystal, in PBE+D3."], "in_general": "The cell is strained slightly along each independent direction, its atoms are relaxed, and the elastic constants are read from the stresses, in the ground state's own method and magnetic order. The moduli are Hill's means for a dense polycrystal at 0 K. They say how a perfect crystal gives at first, and nothing of when it yields or breaks. Our DFT code, VASP or ABINIT gives the forces and stresses, and our own scripts fit the constants to them. Outside our DFT code they also relax the atoms, and they correct VASP's stress for its cutoff.", "caveats": ["The ground state's runs didn't search the filling of the open d or f shell, so a state of lower energy, perhaps with a gap, may have been missed."]}, "notes": ["Our DFT code strained the relaxed crystal, in PBE+D3."], "values": {"bulk_modulus_in_GPa": 208, "shear_modulus_in_GPa": 92, "Young's_modulus_in_GPa": 240}, "structure": {"cell": {"a": 5.392}, "sites": [["U", "4a", 0, 0, 0], ["O", "8c", 0.25, 0.25, 0.25]], "relaxed_in": "PBE+D3", "starting_structure": "a measured one from the Crystallography Open Database"}, "notes_on_the_results": {"notes": ["Elastic constants in GPa (atoms relaxed under strains of about 2%): C₁₁ = 382, C₁₂ = 121, C₄₄ = 72.2.", "A polycrystal, by Hill's mean: bulk modulus 208 GPa, shear modulus 91.6 GPa, Young's modulus 240 GPa, Poisson's ratio 0.31."]}, "run_times": {"this_calculation": ["Our DFT code, PBE+D3 relaxation in a fixed cell for the elastic constants, 2 runs (3 atoms, 19×19×19 k-mesh, spin-polarised, 3 steps): 21 to 29 s each on 16 vCPUs.", "Our DFT code, PBE+D3 relaxation in a fixed cell for the elastic constants (3 atoms, 19×19×19 k-mesh, spin-polarised, 1 step): 5 s on 4 vCPUs (AMD EPYC).", "Together these used 14 vCPU-minutes."]}}